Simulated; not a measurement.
{"formula": "Zr4AlSn", "space_group": "I422", "property": "Mössbauer parameters", "of": {"nucleus": "119Sn"}, "method": {"name": "r²SCAN", "program": "dft", "known_error": "In our tests its isomer shifts missed 27 measured ones by 0.12 mm/s on average, and its splittings were typically a quarter off, and too large for tin(II)."}, "notes": ["The parameters are for atoms at rest. Velocities are for the γ ray of 23.87 keV. The splitting has the sign of eQVzz, for the excited level's tabulated quadrupole moment Q of −132 mb (Stone, IAEA, INDC(NDS)-0833, 2021).", "The isomer shift is against CaSnO₃ or SnO₂, from the density at the nucleus by a straight line that is fitted to the measured shifts of 27 sites. How well it ranks similar crystals hasn't been tested.", "Spin–orbit coupling is left out, which can move the gradients at and beside Sn. In our tests it moved some heavy elements' by next to nothing, and Bi's in Bi₂Se₃ by over half."], "structure": {"cell": {"a": 6.895, "c": 5.542}, "sites": [["Zr", "8j", 0.1506, 0.6506, 0.25], ["Al", "2a", 0, 0, 0], ["Sn", "2b", 0, 0, 0.5]], "relaxed_in": "r²SCAN", "starting_structure": "a guess, made by putting other elements into a structure that a learned potential had relaxed, and scaling its cell"}, "values": {"sites": {"Sn": {"isomer_shift_mm_per_s": 1.67, "quadrupole_splitting_mm_per_s": -0.85, "Vzz_1e21_V_per_m2": 10.3, "asymmetry": 0, "Vzz_axis": "along c (towards a neighbouring Al)"}}}, "ground_state": {"method": "r²SCAN", "program": "dft", "energy_above_hull_meV_per_atom": 44, "magnetic_order": "none"}, "notes_on_the_results": {"notes": ["By Löwdin's projections, Sn's valence shell holds 1.24 s and 3.19 p electrons, of which the p orbital along the axis of Vzz holds 0.93 electrons, and the two across it 1.13 each on average. These counts move charge from anions to cations, so they compare only between sites with like neighbours, and to about 0.03 electron. In our tests such counts followed large changes of a gradient, but not always those of about 10%. In a few test crystals an s electron was worth about +3.6 mm/s of shift, and a p electron −0.4."]}, "run_times": {"this_property": ["r²SCAN single point with electric field gradients (6 atoms, 2,880 k-points): 10 s on 16 vCPUs (AMD EPYC).", "r²SCAN single point with electric field gradients (6 atoms, 1,536 k-points): 22 s on 4 vCPUs (AMD EPYC).", "r²SCAN single point (6 atoms, 9×9×9 k-mesh): 16 s on 4 vCPUs (AMD EPYC).", "Together these used 5.2 vCPU-minutes."]}}